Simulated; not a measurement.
{"property": "capture of carriers at a defect's level", "host": "silicon", "formula": "Si", "space_group": "Fd-3m", "defect": "N on a site of Si next to a vacancy of Si", "symbol": "N_Si–v_Si", "level": "(0/-1)", "series": ["Capture at the levels of N_Si–v_Si in silicon", "Capture at the (0/-1) level of N_Si in silicon, alone and with a neighbouring defect", "Capture at the (0/-1) level of v_Si in silicon, alone and with a neighbouring defect"], "method": "Every value is calculated by DFT, and not measured, in our plane-wave PAW DFT code. Each is under its method's name: the screened hybrid HSE06; DD-r²SCAN, which is r²SCAN with a share of 1/ε∞ = 0.089 of unscreened exact exchange; the middle-range hybrid HISS; or plain r²SCAN, whose gap is too narrow. The cell has 216 sites, on r²SCAN's lattice, with a shifted 2×2×2 k-mesh and smooth cutoffs centred on 480 eV (HSE06 and HISS) and 510 eV (DD-r²SCAN and r²SCAN). Each charge's start came from a search of many sites, shapes and spins in r²SCAN and HSE06, on an earlier build. HSE06 relaxed those starts. To find two states that a downhill path joins, one charge's structure is then given the other charge and relaxed. Each method relaxed both states at those spins, and followed each along the line through the minima, with closed shells kept unpolarised. Lower electronic states were searched for at both minima's structures, and not at the other points. The points take a looser SCF tolerance than the default, which moved a test's energy by under 0.2 meV. Where the carrier leaves its orbital on the defect, the difference of the two curves is extended as a straight line. Levels have Kumagai and Oba's correction (Phys. Rev. B 89, 195205), and count from that method's own band edges. Cross-sections follow Alkauskas, Yan and Van de Walle (Phys. Rev. B 90, 075202), on each method's anharmonic curves. All take HSE06's electron–phonon coupling with the bands within 26 meV of the edge, uncorrected for the cell's charge, and a point charge's Sommerfeld factor at HSE06's harmonic mean mass. That analysis is by our own code. There is no spin–orbit coupling, dispersion term, vibrational entropy or narrowing of the gap by vibrations.", "lab_check": {"result": "This kind missed most of the marks that were set before it was compared with measurements. Only its levels passed. The figures are HSE06's, mostly for Si, Ge and GaN, and no gate oxide or silicon nitride was checked.", "levels": "Passed in HSE06 and DD-r²SCAN, and missed in the other two. 55 of 57 were found, and missed by 0.13 eV on average (10% of the gap), and by up to 0.67. DD-r²SCAN's missed by 0.13, HISS's by 0.18 and r²SCAN's by 0.28. Differences within a host missed by 0.14 eV, which is 90% of their mean size, though those over 0.2 eV had the right sign in 93% of pairs. The only three in oxides (Ga₂O₃ and ZnO) were all about 0.4 eV too shallow (34 to 71% of their depth). HSE06's gaps of GaN and AlN are 8% too narrow, and the other hybrids' 5 to 16% too wide. Oxides' gaps may be further off.", "relaxation_energies": "Missed. 20 were too large by 0.17 eV on average (53% of the measured mean), as an offset and not a factor, and the other hybrids' were larger still. In GaN about 0.07 eV of that comes from how the measured ones are defined. Changes within a host were good to 28%, and those over 0.1 eV had the right sign in 96% of pairs. Ten phonon energies were 37% too low, largely as they leave out the ions beyond the cell.", "light": "Missed. All 16 energies were too low, by 0.45 eV on average (17%; DD-r²SCAN's missed by 12% and HISS's by 11%) and by up to 1.3 in ZnO, though changes over 0.2 eV within a host all had the right sign. Ten widths in GaN were within 11% on average, but their order was unreliable.", "cross_sections": "Missed badly. 30 of 44 got a value. The 16 that release under three times their relaxation energy were off by a median factor of 10, and by up to 10⁵. The other 14 were off by a median factor of about 6,000, and by up to 10¹⁰ or more, nearly all too low, as were all 7 at attractive centres.", "barriers": "Missed. The cross-sections' own had a value for only 11, which missed by 0.02 eV on average, or as much as their size. Of the 16 classical barriers on the curves, 8 were under 0.1 eV, and the rest were 0.12 to 2.3 eV. So a high barrier or a small cross-section here doesn't show that the real capture is slow."}, "known_error": "A random sample, of 69 levels of 25 defects, was repeated in HSE06 in a cell about twice as large, at one k-point. In gaps over 2 eV the levels moved by 0.3% of the gap on average, the relaxation energies by 1.5% of their mean and the barriers by 5% of theirs. In narrower gaps those were 1.3%, 7% and 27%, the last mostly in a few cases. Cross-sections typically moved under twofold, but at worst by over 10⁵ (in Ge). By the later, fuller set of those repeats, about one in nine distances between the minima, and one in seven Huang–Rhys factors, moved by 10% or more. Searching 26 crossings in all coordinates changed their barriers by about 20% of their mean, and lowered 5 by over 0.1 eV. In a small cell, VASP's HSE06 repeated 172 sums of the two relaxation energies to 0.3% of their mean in the wider gaps, and to 0.5% in the narrower. In one more it ended in another electronic state, and was 55% higher. A barrier that rests on an extended curve is rough. Searching 61 defects again, with three times the random moves, found a lower state at 7 of their 183 stable charges (4%).", "definitions": "Q is the mass-weighted distance along the straight line from the higher charge's minimum (x = 0) to the lower's (x = 1). A charge's relaxation energy is its energy at the other's structure above its own minimum. Its phonon energy is from the cell's curvature along Q about that minimum, and its Huang–Rhys factor counts the phonons in its relaxation. A barrier on the curves is the least classical energy at which the two states meet, with the carrier at its band's edge. Tunnelling or a crossing off the line can make a real activation energy far lower, and a repulsive centre's field adds to it. Marcus's is (released − λ)²/4λ, for the mean relaxation energy λ, where the two are within twofold. A capture is inverted if it releases more than the final charge's relaxation energy. Light's energies are vertical ones, between the level and that band's edge. They're given where they lie in the gap and both charges keep the carrier on the defect, and don't show that it glows. A width is at half height, for a Gaussian. It takes one vibration along the line for all those in the cell, and so is narrower than they would give wherever soft and stiff ones both take part. A cross-section is for direct capture by many phonons alone, into one final structure, and is the coefficient over √(3kT/m), with the density-of-states mass. It leaves out capture through excited or hydrogen-like states, other vibrations, Auger capture and light, so a real one can be far larger. The carrier is taken to be in its band, though many oxides trap holes by themselves. A host's atom between the sites, with an empty site beside it, has sometimes just swung aside by about 1 Å, with its bonds whole. A small v is a vacancy.", "notes_with_values_in_HSE06_unless_they_name_another_method": ["Some of these results are doubtful; see the notes after them."], "band_gap_eV": {"HSE06": 1.14, "DD-r²SCAN": 1.15, "HISS": 1.42, "r²SCAN": 0.77}, "level_above_valence_band_eV": {"HSE06": 0.79, "DD-r²SCAN": 0.81, "HISS": 1.15, "r²SCAN": 0.57}, "distance_between_the_minima_u½Å": {"HSE06": 4.15, "DD-r²SCAN": 4.03, "HISS": 4.16, "r²SCAN": 3.91}, "longest_move_of_an_atom_Å": {"HSE06": 0.42, "DD-r²SCAN": 0.41, "HISS": 0.44, "r²SCAN": 0.39}, "states": [{"charge": 0, "net_spin_μB": 1, "structure_in_HSE06": "One N lies 0.57 Å from a 4-fold site of Si, with 3 Si at 1.83 to 1.84 Å. A 4-fold site of Si is empty, 2.93 Å from the N.", "relaxation_energy_eV": {"HSE06": 0.28, "DD-r²SCAN": 0.28, "HISS": 0.4, "r²SCAN": 0.23}, "phonon_energy_meV": {"HSE06": 16, "DD-r²SCAN": 16, "HISS": 18, "r²SCAN": 15}, "Huang_Rhys_factor": {"HSE06": 17.0, "DD-r²SCAN": 17.0, "HISS": 22.0, "r²SCAN": 15.0}}, {"charge": -1, "net_spin_μB": 0, "structure_in_HSE06": "One N lies 0.57 Å from a 4-fold site of Si, with 3 Si at 1.83 Å. A 4-fold site of Si is empty, 2.93 Å from the N.", "relaxation_energy_eV": {"HSE06": 0.26, "DD-r²SCAN": 0.27, "HISS": 0.24, "r²SCAN": 0.23}, "phonon_energy_meV": {"HSE06": 16, "DD-r²SCAN": 15, "HISS": 15, "r²SCAN": 15}, "Huang_Rhys_factor": {"HSE06": 16.0, "DD-r²SCAN": 17.0, "HISS": 17.0, "r²SCAN": 15.0}}], "electron_capture": {"reaction": "N_Si–v_Si(0) + e⁻ → N_Si–v_Si(-1)", "centre": "neutral", "energy_released_eV": {"HSE06": 0.35, "DD-r²SCAN": 0.34, "HISS": 0.28, "r²SCAN": 0.2}, "barrier_on_the_curves_eV": {"HSE06": 0.15, "DD-r²SCAN": 0.25, "HISS": 0.01, "r²SCAN": 0.0}, "Marcus's_barrier_eV": {"HSE06": 0.0, "DD-r²SCAN": 0.0, "HISS": 0.0, "r²SCAN": 0.0}, "emitted_light_eV": {"HSE06": 0.08, "DD-r²SCAN": 0.07}, "absorbed_light_that_frees_the_carrier_eV": {"HSE06": 0.63, "DD-r²SCAN": 0.62, "HISS": 0.67, "r²SCAN": 0.43}, "direct_multiphonon_cross_section_at_300_K_cm²": {"HSE06": 1.9e-14, "DD-r²SCAN": 2.2e-14, "HISS": 1.1e-13, "r²SCAN": 5.6e-14}, "its_range_among_the_hybrids_in_decades": 0.8, "in_HSE06": {"coupling_eV_per_u½Å": 0.019, "coupling_taken_at": "N_Si–v_Si(-1)", "Sommerfeld_factor_at_300_K": 1.0, "coefficient_at_300_K_cm³_per_s": 3.9e-07, "cross_section_cm²": {"150 K": 1.2e-14, "450 K": 2.5e-14}, "its_activation_energy_near_300_K_eV": 0.02}}, "hole_capture": {"reaction": "N_Si–v_Si(-1) + h⁺ → N_Si–v_Si(0)", "centre": "attractive", "energy_released_eV": {"HSE06": 0.79, "DD-r²SCAN": 0.81, "HISS": 1.15, "r²SCAN": 0.57}, "barrier_on_the_curves_eV": {"HSE06": "not found, as the level stops moving", "DD-r²SCAN": "not found, as the level stops moving", "HISS": "not found, as the level stops moving", "r²SCAN": "not found, as the level stops moving"}, "Marcus's_barrier_eV": {"HSE06": 0.25, "DD-r²SCAN": 0.26, "HISS": 0.53, "r²SCAN": 0.13}, "emitted_light_eV": {"HSE06": 0.51, "DD-r²SCAN": 0.53, "HISS": 0.75, "r²SCAN": 0.35}, "its_width_at_0_K_eV": {"HSE06": 0.08, "DD-r²SCAN": 0.09, "HISS": 0.11, "r²SCAN": 0.08}, "absorbed_light_that_frees_the_carrier_eV": {"HSE06": 1.06, "DD-r²SCAN": 1.08, "HISS": 1.39}, "no_cross_section": "The curves give none."}, "agreement_between_methods": {"the_level_lies": {"in the gap's upper half": "HSE06, DD-r²SCAN, HISS and r²SCAN"}, "the_electron's_capture_is": {"inverted": "HSE06, DD-r²SCAN and HISS", "not inverted": "r²SCAN"}, "the_hole's_capture_is": {"inverted": "HSE06, DD-r²SCAN, HISS and r²SCAN"}, "range_of_λ_among_the_hybrids_as_percent_of_its_mean": 16}, "atoms_in_HSE06": {"orbital_that_takes_the_carrier": "By Löwdin's projections at x = 0.5 and one k-point, which can make like atoms differ, it has 40% on Si6 (mostly p) and 12% on Si5 (mostly p), and 13% on the half of the atoms that is furthest from the defect.", "bonds_and_near_distances_that_change_most_Å_from_0_to_-1": ["Si4–Si6 3.654 → 2.848", "Si6–N1 4.408 → 4.216", "Si4–N1 4.183 → 4.002", "Si4–Si10 2.373 → 2.512", "Si11–Si6 2.336 → 2.445", "Si13–Si11 2.368 → 2.418", "Si12–Si10 2.382 → 2.431", "Si5–Si8 2.482 → 2.445", "Si5–Si9 2.372 → 2.339"], "shortest_distances_between_a_vacancy's_neighbours_Å": ["Si–Si 2.92 → 2.85 (3.85 in the perfect crystal)", "Si–Si 3.65 → 2.85 (3.85 in the perfect crystal)", "Si–Si 3.66 → 3.56 (3.85 in the perfect crystal)", "Si–N 4.18 → 4.00 (3.85 in the perfect crystal)", "Si–N 4.18 → 4.22 (3.85 in the perfect crystal)", "Si–N 4.41 → 4.22 (3.85 in the perfect crystal)"], "columns": "atom | place at x = 0, in Å from the defect's middle | move to x = 1, in Å | moments at x = 0 and 1, in μB", "nearest_atoms": ["N1 | 0.85 -0.84 0.84 | 0.00 0.00 0.00 | 0.00 0.00", "Si1 | 1.75 0.48 1.73 | -0.01 0.00 0.01 | 0.00 0.00", "Si2 | 1.75 -1.73 -0.48 | -0.01 0.01 -0.01 | 0.00 0.00", "Si3 | -0.49 -1.74 1.74 | -0.01 0.01 0.00 | 0.00 0.00", "Si4 | -2.22 -0.15 -1.91 | 0.32 0.25 0.01 | 0.04 0.00", "Si5 | -2.22 1.91 0.15 | -0.05 0.02 0.09 | 0.04 0.00", "Si6 | 0.50 2.26 -2.26 | -0.25 -0.33 -0.01 | 0.47 0.00", "Si7 | -0.87 -1.66 -3.35 | 0.02 0.02 -0.04 | 0.01 0.00", "Si8 | -0.87 3.35 1.66 | -0.05 0.01 0.04 | 0.01 0.00", "Si9 | -3.53 0.81 1.80 | -0.04 0.05 0.07 | 0.02 0.00", "Si10 | -3.53 -1.80 -0.81 | 0.15 0.15 -0.04 | 0.02 0.00", "Si11 | 1.87 3.53 -0.86 | -0.17 -0.17 -0.06 | 0.05 0.00", "Si12 | -4.89 -3.19 -2.18 | 0.08 0.07 0.03 | 0.01 0.00", "Si13 | 3.24 4.92 -2.21 | -0.09 -0.10 0.01 | 0.04 0.00"]}, "curves_in_HSE06": {"columns": "x | Q in u½Å | the cell's energy in eV above its own minimum, of N_Si–v_Si(0) | of N_Si–v_Si(-1). Brackets mark a point that the curve leaves out, as one charge's electrons are changing their state there or before it, and a dash one that wasn't obtained.", "points": ["-1.87 | -7.77 | 2.595 | (3.060)", "-1.40 | -5.80 | 1.405 | 1.831", "-0.95 | -3.94 | 0.617 | 1.004", "-0.56 | -2.31 | 0.199 | 0.551", "0.00 | 0.00 | 0.000 | 0.265", "0.25 | 1.04 | 0.031 | 0.178", "0.50 | 2.07 | 0.105 | 0.093", "0.75 | 3.11 | 0.193 | 0.028", "1.00 | 4.15 | 0.283 | 0.000", "1.59 | 6.60 | 0.791 | 0.367", "1.72 | 7.12 | 1.066 | 0.628", "1.95 | 8.08 | 1.937 | 1.483", "2.13 | 8.83 | 3.164 | 2.703"]}, "host_crystal": {"primitive_cell_Å": ["0.0000 2.7221 -2.7221", "-2.7221 -2.7221 0.0000", "0.0000 2.7221 2.7221"], "supercell_matrix": [[-3, -6, -3], [-3, 0, 3], [-3, 0, -3]], "nearest_image_Å": 16.3, "means_over_directions_in_HSE06": {"optical_permittivity": 11.22, "static_permittivity": 11.2}, "masses_of_one_band_and_valley_in_HSE06": {"electron": {"density_of_states": 0.32, "harmonic_mean": 0.26}, "hole": {"density_of_states": 0.57, "harmonic_mean": 0.22}}}, "notes_on_the_results": {"notes_with_values_in_HSE06_unless_they_name_another_method": ["In the search for starts N_Si–v_Si(-1) had another spin within 0.1 eV, so its spin is undecided.", "In r²SCAN the search's lowest N_Si–v_Si(-1) had a net spin of 2 μB, but that method's values here are at HSE06's spin.", "At the other charge's structure N_Si–v_Si(-1) has a lower electronic state than the one whose values are given: by 0.09 eV in DD-r²SCAN (net spin 2 μB).", "In HSE06, DD-r²SCAN, HISS and r²SCAN the level stops moving along the line before it reaches the valence band. An excited state, which an extended curve may follow, or other motions could still take it there, so this doesn't show that holes are captured slowly.", "In HSE06, DD-r²SCAN and HISS the carrier moves to other atoms on the way to the valence band, and the curves follow it. Its first orbital might still reach the band."]}, "run_times": ["HSE06 relaxation and search for lower electronic states in our DFT code, 3 runs (215 atoms): 48 to 78 s each on one H200.", "HSE06 in our DFT code: both charges' relaxations, the points of both curves, and the searches for lower electronic states (215 atoms): 504 s on one H200.", "HSE06 relaxation of the perfect supercell, and band edges in the primitive cell, in our DFT code (216 atoms): 28 s on one H200.", "HSE06 electron–phonon couplings with the band edges in our DFT code (215 atoms): 456 s on one H200.", "DD-r²SCAN in our DFT code: both charges' relaxations, the points of both curves, and the searches for lower electronic states (215 atoms): 795 s on one H200.", "DD-r²SCAN relaxation of the perfect supercell, and band edges in the primitive cell, in our DFT code (216 atoms): 21 s on one H200.", "HISS in our DFT code: both charges' relaxations, the points of both curves, and the searches for lower electronic states (215 atoms): 526 s on one H200.", "HISS relaxation of the perfect supercell, and band edges in the primitive cell, in our DFT code (216 atoms): 29 s on one H200.", "r²SCAN in our DFT code: both charges' relaxations, the points of both curves, and the searches for lower electronic states (215 atoms): 3,049 s on 32 vCPUs (AMD EPYC).", "r²SCAN relaxation of the perfect supercell, and band edges in the primitive cell, in our DFT code (216 atoms): 48 s on 32 vCPUs (AMD EPYC)."]}